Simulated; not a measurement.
{"formula": "La3Ni4Ga2", "space_group": "C2/m", "property": "surface energy and work function", "of": {"face": "(1 0 0)", "terminations": ["La, with Ni at 0.86 Å beneath it as cut", "Ni, with La at 0.39 Å beneath it as cut"]}, "method": {"name": "r²SCAN on a slab", "program": "dft", "known_error": "In our r²SCAN tests, work functions were 0.2 eV too low on average and up to 0.7 (37 faces of 16 crystals), and five elements' mean surface energies within 21% of measurement; compounds' are untested."}, "notes": ["The slab has no spin, so any moment that Ni would take up at the face is left out.", "The surface stress is rough: in our test on one face of a metal, it went from 0.8 to 1.9 N/m with the mesh and the thickness.", "The cut breaks 23.1 La–Ni (2.83 to 3.28 Å), 14.4 La–Ga (3.19 to 3.52 Å), 8.7 La–La (3.42 to 3.83 Å) and 2.9 Ni–Ni (2.68 Å) bonds per nm², for the two new faces together.", "The slab's two sides differ, so its energy and stress are their means, and any pair of numbers is in the order of the terminations.", "The slab is bare and stoichiometric. A learned potential (PET-OMat) chose its cut and starting positions, from which r²SCAN relaxed it, with its middle held. A reconstruction may have been missed, and no other thickness was tried."], "structure": {"cell": {"a": 10.274, "b": 4.228, "c": 8.187, "beta": 98.42}, "sites": [["La", "2a", 0, 0, 0], ["La", "4i", 0.3766, 0, 0.6194], ["Ni", "4i", 0.085, 0, 0.6408], ["Ni", "4i", 0.2561, 0, 0.912], ["Ga", "4i", 0.3239, 0, 0.2103]], "relaxed_in": "r²SCAN", "starting_structure": "a calculated one from the Materials Project", "slab": {"atoms": 27, "thickness_A": 15.2, "surface_cell": {"a": 4.23, "b": 8.19, "gamma": 90.0}}}, "values": {"mean_surface_energy_J_per_m2": 1.11, "work_function_eV": [2.56, 2.92], "mean_tensile_surface_stress_averaged_over_directions_N_per_m": 0.6, "outer_atoms_move_out_from_slab_middle_A": [{"La": -0.35}, {"Ni": -0.45}]}, "ground_state": {"method": "r²SCAN", "program": "dft", "energy_above_hull_meV_per_atom": 18, "magnetic_order": "none"}, "notes_on_the_results": {"notes": ["Another cut of this face gives 1.07 J/m²."]}, "run_times": {"this_property": ["The learned potential PET-OMat, first guess at the structure, which DFT may not use (9 atoms): 7 s on 4 vCPUs (Intel Xeon).", "The learned potential PET-OMat, screening and relaxations of candidate slabs, 3 runs (at most 112 atoms): from 28 s (1 face) to 4.3 min (15 faces) on 16 vCPUs (AMD EPYC), summing to 5.5 min.", "r²SCAN relaxation in a fixed cell, 4 runs (cell with vacuum): from 19 s (18 atoms, 81 k-points, 5 steps) to 2.8 min (54 atoms, 27 k-points, 6 steps) on 16 vCPUs, summing to 5.2 min.", "r²SCAN single point, 8 runs: from 16 s (9 atoms, 1,521 k-points) to 79 s (54 atoms, 52 k-points, cell with vacuum) on 16 vCPUs, summing to 6.4 min.", "Together these used 4.6 vCPU-hours.", "These runs were for 4 cuts of its faces together."]}}